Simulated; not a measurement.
{"formula": "Pb3TiO5", "space_group": "P2_1", "property": "lattice thermal conductivity", "of": {"temperature_K": 600}, "method": {"name": "the phonons' Boltzmann equation with three-phonon, four-phonon and isotope scattering, and wave-like tunnelling between branches, on forces from r²SCAN", "program": "The DFT code, phono3py 4.13 and FourPhonon 1.3, with our own scripts for the force constants", "known_error": "In our tests near 300 K, some in PBEsol, crystals that were too anharmonic for this method or had imaginary modes came out at 0.3 to 4 times the measured value."}, "notes": ["The crystal is taken as perfectly ordered, and any mixing of its elements on one kind of site, as in a solid solution, would usually lower the conductivity, and greatly if their masses differ widely.", "An element's sites are numbered in the order in which the structure lists them.", "Wavevectors q are in the reciprocal axes of the conventional cell.", "The vibrations are calculated without spin–orbit coupling, which can shift them with such heavy atoms.", "The remaining notes are on the crystal's structure and ground state.", "In a wide-gap oxide of Ti, V, Nb, Ta, Mo or W, the gap in r²SCAN is typically 0 to 15% below the measured edge of absorption, by our tests.", "With spin–orbit coupling a gap in r²SCAN is usually too narrow, so it needn't be nearer the real one than the gap without."], "caution": "Some of these results are doubtful; see the notes after them.", "values": {"conductivity_W_per_m_K": null}, "structure": {"cell": {"a": 5.459, "b": 10.56, "c": 5.65, "beta": 93.63}, "sites": [["Pb", "2a", 0.0222, 0, 0.0096], ["Pb", "2a", 0.0091, 0.2711, 0.5024], ["Pb", "2a", 0.4727, 0.5167, 0.5488], ["Ti", "2a", 0.4714, 0.2793, 0.0465], ["O", "2a", 0.1436, 0.9558, 0.3947], ["O", "2a", 0.2014, 0.8154, 0.9011], ["O", "2a", 0.3266, 0.3598, 0.7862], ["O", "2a", 0.3191, 0.3471, 0.2959], ["O", "2a", 0.4117, 0.1117, 0.0399]], "relaxed_in": "r²SCAN", "starting_structure": "a calculated one from the Open Quantum Materials Database"}, "ground_state": {"method": "r²SCAN", "program": "dft", "energy_above_hull_meV_per_atom": 32, "magnetic_order": "none"}, "notes_on_the_results": {"notes": ["The conductivity isn't settled, since at 600 K the calculated widths of its phonons are on average 13.3% of their frequencies, and we trust this perturbation theory only up to 8%. The fitted force constants give no imaginary phonon.", "The solution itself came to 0.79 W/(m K), as a mean over directions. That and the figures below may be far off, and count as no values. In our tests, crystals that were too anharmonic mostly came out at 0.4 to 0.9 times their measured conductivities, but CuI at 4 times. The force constants were fitted to the forces in 142 randomly displaced supercells, with Born charges found by perturbation theory with r²SCAN.", "By direction, the solution came to 0.80 W/(m K) along a, 0.68 along b and 0.86 along c, and its principal values are 0.68, 0.76 and 0.91. The lowest lies along b.", "The heat capacity is 2.18 MJ/(m³ K). In displacements as large as classical thermal motion's, the cubic forces are 24% of the harmonic ones. The strongest bonds set that figure, which says little of a loosely held atom. Over all the modes, most of which carry little heat, the phonons' widths are on average 13.3% of their frequencies. Four-phonon collisions make 25% of the scattering of those that carry the heat.", "Half of the heat is carried by phonons below 26 cm⁻¹, and nine tenths below 383, in a spectrum that reaches 772 and whose widest gap runs from 519 to 616. Half is carried by free paths of over 7.7 nm, in modes that hold 0.60% of the heat capacity. Half is carried by phonons that are faster than 1.6 km/s, and half by those that live longer than 5.2 ps. These medians follow whichever modes still carry the heat, so more scattering can raise them.", "By frequency, in steps of 100 cm⁻¹ from zero, the shares of the heat are 78, 5, 4, 3, 3, 1 and 4%, with 2% above 700. By branch, counted from the lowest at each wavevector, the first 6 carry 23, 24, 19, 2, 2 and 1%, and the other 48 together 28%.", "These are the 8 modes with the largest shares of the heat on this mesh of 405 wavevectors, each with its number of equivalent wavevectors, its frequency, speed and lifetime, and their joint share: branch 3 at q = (0, 1/5, 0), ×2, 14 cm⁻¹, 2.1 km/s, 20 ps, 2.7%; branch 3 at q = (1/9, 1/5, 0), ×4, 24 cm⁻¹, 2.4 km/s, 7.2 ps, 2.5%; branch 3 at q = (1/9, 0, 0), ×2, 18 cm⁻¹, 2.7 km/s, 9.3 ps, 2.3%; branch 2 at q = (0, 0, 1/9), ×2, 12 cm⁻¹, 1.8 km/s, 20 ps, 2.3%; branch 1 at q = (1/9, 0, 0), ×2, 12 cm⁻¹, 1.9 km/s, 18 ps, 2.2%; branch 2 at q = (1/9, 0, 0), ×2, 14 cm⁻¹, 1.9 km/s, 18 ps, 2.2%; branch 3 at q = (0, 1/5, 1/9), ×4, 23 cm⁻¹, 2.5 km/s, 6.2 ps, 2.2%; branch 2 at q = (0, 1/5, 0), ×2, 12 cm⁻¹, 1.8 km/s, 20 ps, 2.1%. The modes nearest Γ also stand for the longer waves that the mesh misses, so their shares, and those of the lowest frequencies, depend on the mesh. The four-phonon rates are sampled at random, so the lifetime and share of a mode that is scattered mostly that way can be far off.", "It would be 16% higher without four-phonon scattering, the same with one isotope of each element, and the same by relaxation times, which treat every collision as resisting the flow. Tunnelling between modes gives 56% of it, or 0.44 W/(m K), which is left out of the shares of the heat above. Our own correction for the longest sound waves, which phono3py's mesh samples poorly, gives 7% of the conductivity. In grains of 100 nm, whose walls scatter every phonon, it is 0.74 W/(m K), or 94% as much. That includes 0.44 W/(m K) of tunnelling, which was calculated again with the walls' scattering added to the modes' widths. Of the heat in those grains, tunnelling aside, half is carried below 28 cm⁻¹ and nine tenths below 413, and the lowest three branches carry 62%. With tunnelling, the conductivity within such a grain is 0.76 W/(m K) along a, 0.65 along b and 0.82 along c. Tunnelling isn't calculated again for the mean values without four-phonon scattering and with one isotope of each element, but is held at 0.44 W/(m K).", "By the fitted force constants, the lowest optical mode at Γ is 29 cm⁻¹, moving the atoms mostly along c, with 86% of its kinetic energy on Pb (38% on Pb2 and 27% on Pb1); and the lowest mode of the waves that double the cell, at q = (0, 1/2, 0), is 20 cm⁻¹, moving the atoms mostly along c, with 84% of its kinetic energy on Pb (33% on Pb2 and 27% on Pb3) and 11% on O. Under 40 cm⁻¹ the fit can be off by tens of cm⁻¹, and can hide a weak instability. A mode can be low because its atoms are heavy, so these shares needn't show which atom is held most loosely.", "At 600 K its phonons are strongly damped. Heat then also shifts their frequencies, which is left out, and can change the value by a third or more.", "A separate calculation of its harmonic spectrum, by frozen waves, found no imaginary mode at its own wavevectors."]}, "run_times": {"this_property": ["Drawing of randomly displaced supercells: 3 s on 4 vCPUs (AMD EPYC).", "r²SCAN single point, 69 runs: from 8 s (54 atoms, 2 k-points) to 1.7 min (90 atoms, 3 k-points) on 4 vCPUs, summing to 32 min.", "r²SCAN single point, 77 runs: from 7 s (54 atoms, 6 k-points) to 31 s (90 atoms, 6 k-points) on 16 vCPUs, summing to 18 min.", "r²SCAN DFPT permittivity and Born charges with their ground state (18 atoms, 36 k-points, further k-points of its own for the field's response): 4 s on one H100 GPU.", "phono3py and FourPhonon, phonon Boltzmann transport with three-phonon scattering and randomly sampled four-phonon processes, after a fit of force constants to given forces (18 atoms, 405 three-phonon q-points): 8.3 min on 16 vCPUs (AMD EPYC).", "Together these used 9.2 vCPU-hours and 4 s of an H100."]}}